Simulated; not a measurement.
{"material": "amorphous Hf₇₅Sr₂₅ oxynitride with 18% N", "family": "amorphous high-κ oxides", "design": {"base": "Hf", "second": "Sr", "second_percent": 25, "third": null, "third_percent": 0, "fourth": null, "fourth_percent": 0, "nitrogen": 18}, "nominal_atomic_percent": {"Hf": 28.79, "N": 11.09, "O": 50.53, "Sr": 9.6}, "method": "The learned potential PET-MAD-S 1.6 cooled 6 melts of about 102 atoms (starting temperature 4400 to 4500 K) at 96 to 99 K/ps, with its pressure corrected to DFT's, to 45% of their starting temperature, and then to 300 K in a few ps. r²SCAN+rVV10 then relaxed each glass's atoms and volume at 0 K. Springs kept the hot anions from pairing. So fast a quench leaves more disorder than a real glass has, and the composition may really crystallise or unmix. VASP then calculated the cells in r²SCAN+rVV10 at one k-point, without spin. A cell counts as relaxed if no force is over 0.15 eV/Å. A learned potential proposes how the ions follow a strain or a field, and directions in which it slides are pinned. That can leave one cell's modulus a fifth too high. The moduli are Voigt's averages, an upper bound. Neighbours are counted within 1.32 times the cation's usual distance to its three nearest anions, and their means are over the cations. The mean bond length averages each kind of bond's median. The formation energy is from the elements' crystals and molecules, whose runs had their own cutoff and k-meshes, with no correction. The electrons' responses are plain r²SCAN's. The spectrum is of independent electrons on a finer mesh, with the empty bands raised by HSE06's shift. Tauc's line is fitted where α is 30,000 to 200,000 per cm, and no gap is given where it ends well below the cells' lowest transitions. The index is at 633 nm, from ε∞ in a finite field, with that spectrum's dispersion.", "check_against_measurements": {"summary": "Against measurements on dense films and bulk glasses of oxides and oxynitrides, this method's mean error, and its root-mean-square error in a change, were: density 1% low and 5% (45 cases); Young's modulus 18% low and 21% (29 cases); index 1% high and 3% (34 cases); dielectric constant κ 3% low and 37% (76 cases); Tauc gap 13% low and 23% (31 cases, and 1 with no value). Over amorphous materials of all sorts, they were 1% high and 2% for 50 bond lengths, and 1% high and 13% for 53 coordination numbers. No formation energy or thermal conductivity was compared.", "properties": {"density": {"bar": "met", "least_change_taken_as_resolved": "12%"}, "Young's modulus": {"bar": "missed, with an error in a change of 21% (23% among films), against a bar of 11% and 64% for predicting no change", "least_change_taken_as_resolved": "26%"}, "refractive index": {"bar": "missed, with an error in a change of 4.1% among films, against a bar of 3.5% and 19% for predicting no change", "least_change_taken_as_resolved": "7%"}, "dielectric constant κ": {"bar": "missed, with an error in a change of 37% (45% among films), against a bar of 15% and 90% for predicting no change", "least_change_taken_as_resolved": "57%"}, "Tauc gap": {"bar": "missed, with an error in a change of 23%, against a bar of 9% and 39% for predicting no change", "least_change_taken_as_resolved": "26%"}, "mean bond length": {"bar": "missed, with an error in a change of 2.7% among films, against a bar of 2% and 22% for predicting no change", "least_change_taken_as_resolved": "4%"}, "mean coordination number": {"bar": "missed, with an error in a change of 13% (15% among films), against a bar of 10% and 69% for predicting no change", "least_change_taken_as_resolved": "17%"}}}, "density_g_per_cm3": {"mean": 8.18, "standard_error": 0.065, "cells": 6}, "youngs_modulus_gpa": {"mean": 113.809, "standard_error": 4.26, "cells": 6}, "refractive_index": {"mean": 2.109, "standard_error": 0.01, "cells": 4}, "static_dielectric_constant": {"mean": 18.538, "standard_error": 1.097, "cells": 4}, "tauc_gap_ev": {"mean": 3.856, "standard_error": 0.094, "cells": 4}, "mean_coordination": {"mean": 6.094, "standard_error": 0.073, "cells": 6}, "mean_bond_length_angstrom": {"mean": 2.244, "standard_error": 0.007, "cells": 6}, "formation_energy_ev_per_atom": {"mean": -3.253, "standard_error": 0.015, "cells": 6}, "reuss_lower_bound_on_youngs_modulus_gpa": 92.933, "neighbours": {"Hf": {"N": {"number": 1.335, "median_distance_angstrom": 2.128}, "O": {"number": 4.483, "median_distance_angstrom": 2.095}}, "N": {"Hf": {"number": 3.456, "median_distance_angstrom": 2.128}, "Sr": {"number": 0.721, "median_distance_angstrom": 2.69}}, "O": {"Hf": {"number": 2.553, "median_distance_angstrom": 2.095}, "Sr": {"number": 1.162, "median_distance_angstrom": 2.586}}, "Sr": {"N": {"number": 0.831, "median_distance_angstrom": 2.69}, "O": {"number": 6.085, "median_distance_angstrom": 2.586}}}, "spectrum": {"note": "Near and below the gap it includes the defect states that so fast a quench leaves.", "photon_energy_ev": [2.9, 3.4, 3.9, 4.4, 4.9, 5.4, 5.9, 6.4, 6.9], "epsilon_2": [0.0, 0.0, 0.094, 0.37, 1.047, 1.948, 2.589, 3.259, 3.971]}, "notes_on_the_results": {"remarks": ["HSE06's highest filled and lowest empty levels at Γ, which may be a defect's, lie 3.73, 3.82, 3.67, 4.05 eV apart in the cells. It puts the six levels on each side of the gap 0.84 eV further apart, on average, than r²SCAN does.", "Tauc's line is fitted to the cells' mean r²SCAN spectrum of independent electrons, raised by that much, where α is 30,000 to 200,000 cm⁻¹. α first reaches 10,000 cm⁻¹ at 4.05 eV and 100,000 cm⁻¹ at 4.90 eV.", "The cells' own indices are 2.123, 2.123, 2.109, 2.082, and those cells' mean density is 8.142 g/cm³."]}, "run_times": ["melt and quench on the learned potential PET-MAD-S 1.6 (with VASP's single points, to correct its pressure), 6 runs (97 to 104 atoms): 8,980 to 10,650 s each on 4 vCPUs (AMD EPYC).", "r²SCAN+rVV10 relaxation in VASP, 6 runs (97 to 104 atoms): 479 to 1,844 s each on 16 vCPUs (AMD EPYC, Intel Xeon).", "r²SCAN response to a field in VASP, 4 runs (97 to 104 atoms): 1,674 to 2,754 s each on 16 vCPUs (AMD EPYC).", "r²SCAN+rVV10 force constants in VASP, 4 runs (97 to 104 atoms): 634 to 1,679 s each on 16 vCPUs (AMD EPYC, Intel Xeon).", "r²SCAN+rVV10 elastic constants in VASP, 6 runs (97 to 104 atoms): 720 to 1,895 s each on 16 vCPUs (AMD EPYC, Intel Xeon).", "HSE06 levels in VASP, 4 runs (97 to 104 atoms): 220 to 410 s each on 16 vCPUs (AMD EPYC, Intel Xeon).", "r²SCAN optical spectrum in VASP, 4 runs (97 to 104 atoms): 808 to 1,064 s each on 16 vCPUs (AMD EPYC, Intel Xeon)."]}